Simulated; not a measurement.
{"molecule": "Co(acac)(C4H6)", "what": "The cross section and rate for the ionisation of (acetylacetonato)(butadiene)cobalt by electrons, with its polarisability, in the gas", "formula": "C9H13CoO2", "ligands": {"acac": "acetylacetonato", "C4H6": "butadiene"}, "about": "Each species is calculated as one molecule in vacuum, in its lowest form found. Molecules are chosen to fill series, and some have never been made.", "series": ["The ions of M(acac)(C4H6), in the gas", "The ions of Co(C4H6)X, in the gas", "The ions of Co(acac)L (L neutral), in the gas"], "method": {"structure": "The lowest form found of the neutral, a triplet, from starts that the learned potential OrbMol-v2 proposed. It was relaxed in ωB97X-D3(BJ), in PySCF.", "cross_section": "The binary-encounter-Bethe (BEB) model of Kim and Rudd (Phys. Rev. A 50, 3954), a formula with no fitted constant, on the binding and kinetic energies of Hartree–Fock orbitals from PySCF 2.15.1. Those are in def2-TZVP. The level with the largest share (61%) of the orbital that ωB97X-D3(BJ)'s ion lacks is moved to ωB97M-V's vertical ionisation energy, as is any that lies above that, and the others keep Hartree–Fock's energies, which are often too deep. The rates depend strongly on those levels, so they're rougher than the peak. It's the total over all the ions that a collision gives, but leaves out excitation followed by autoionisation. Orbitals of like energies are listed together. Atoms beyond Ne have that basis uncontracted, and SBKJC core potentials, after Huo and Kim (Chem. Phys. Lett. 319, 576). Ionisation from those cores is left out.", "on_G₀W₀'s_levels": "The same sum, on ωB97X-D3(BJ)'s orbitals in that basis, with their binding energies from PySCF's G₀W₀ (density-fitted, by analytic continuation), and with no level moved. Each estimates a band of the photoelectron spectrum, without spin–orbit coupling, though beyond about 20 eV a real band often breaks up into satellites. Levels that DFT puts deeper than 40 eV only keep DFT's energies, and are marked so. A level's make-up is Löwdin's, in the free atoms' orbitals. Each spin has levels of its own, which only roughly stand for the ion's multiplets.", "dipole_and_polarisability": "ωB97M-V without its VV10 term, in PySCF, with all electrons in x2c-TZVPPall and diffuse functions. The polarisability is the electronic part alone, from the dipole in small static fields."}, "checks_against_measurements": ["On 1 measured peak cross section of a transition metal's compound, BEB on Hartree–Fock's levels is off by 0.30 Å² (2.0%), but that is too few to judge. BEB on G₀W₀'s levels is off by 9.7%.", "The rates, and the cross sections away from the peak, aren't checked.", "On 23 measured first photoelectron bands of transition metals' compounds (mostly closed shells), G₀W₀ is off by a mean of 0.25 eV (2.6%) and at most 0.7 eV, which passes the limit of 5% that was set beforehand. Their deeper levels aren't checked.", "On 16 measured polarisabilities (of hydrides, halides, three metallocenes and OsO4), ωB97M-V is off by a mean of 0.31 Å³ (3.6%), which passes the limit of 6% that was set beforehand, as do its trends. It had no case like this one, so this counts as unchecked."], "doubts": ["Some of these results are doubtful; see the notes after them."], "vertical_ionisation_energy_eV": {"ωB97M-V": 7.11, "PBE0-D3(BJ)": 7.09, "r²SCAN-D4": 7.19, "B2GP-PLYP-D3(BJ)": 6.92}, "Hartree–Fock_orbitals_[binding_eV,kinetic_eV,electrons]": [[7.0, 36.3, 1, "moved to the ionisation energy"], [8.1, 41.0, 1], [9.2, 36.4, 2], [10.8, 31.9, 1], [11.1, 75.0, 1], [11.7, 60.7, 1], [12.1, 38.3, 1], [12.4, 94.4, 1], [12.8, 130.4, 1, "moved to the ionisation energy"], [13.0, 58.0, 1], [13.5, 38.4, 2], [13.6, 58.4, 1], [13.8, 37.6, 1], [13.9, 128.2, 1], [14.0, 45.6, 2], [14.2, 43.1, 2], [14.6, 107.6, 1], [14.7, 40.3, 1], [14.8, 33.6, 1], [15.1, 40.8, 1], [15.2, 55.6, 1], [15.4, 31.2, 3], [15.4, 40.5, 1], [16.0, 49.5, 1], [16.0, 65.0, 1], [16.3, 34.8, 2], [16.3, 108.5, 1], [16.4, 45.6, 1], [16.4, 83.3, 1], [16.6, 36.9, 1], [16.7, 31.3, 1], [17.0, 123.6, 1], [17.1, 178.9, 1], [17.9, 129.1, 1], [18.0, 35.8, 1], [18.1, 70.8, 1], [18.4, 47.2, 1], [18.6, 39.5, 1], [18.8, 75.4, 1], [18.8, 193.8, 1], [19.5, 43.1, 1], [19.8, 36.1, 1], [19.8, 114.6, 1], [20.0, 52.5, 1], [20.4, 75.0, 1], [21.9, 46.9, 1], [22.0, 51.8, 1], [22.9, 42.4, 1], [23.6, 36.1, 1], [26.0, 37.6, 2], [26.8, 41.7, 2], [27.5, 40.1, 2], [28.9, 44.5, 2], [30.1, 39.4, 2], [37.4, 70.1, 4], [76.2, 113.6, 3], [86.0, 116.2, 3], [120.1, 60.0, 1], [128.4, 60.9, 1], [306.1, 435.9, 18], [559.0, 794.4, 4]], "BEB_cross_section_Å²": {"8 eV": 0.164, "10 eV": 0.845, "12 eV": 1.76, "15 eV": 3.59, "20 eV": 8.25, "30 eV": 16.0, "50 eV": 23.2, "70 eV": 25.3, "100 eV": 25.3, "200 eV": 21.1, "500 eV": 13.0, "1000 eV": 8.02}, "its_peak": {"eV": 84, "Å²": 25.6}, "BEB_rate_coefficient_for_Maxwellian_electrons_m³_per_s": {"kT = 2 eV": {"value": 1e-15, "with_the_methods'_highest_and_lowest_ionisation_energies": [1e-15, 1.1e-15]}, "kT = 3 eV": {"value": 6.1e-15, "with_the_methods'_highest_and_lowest_ionisation_energies": [6e-15, 6.2e-15]}, "kT = 5 eV": {"value": 3.3e-14, "with_the_methods'_highest_and_lowest_ionisation_energies": [3.3e-14, 3.4e-14]}, "kT = 10 eV": {"value": 1.7e-13, "with_the_methods'_highest_and_lowest_ionisation_energies": [1.7e-13, 1.7e-13]}}, "on_G₀W₀'s_levels": {"G₀W₀_levels_[binding_eV,kinetic_eV,electrons,make-up]": [[7.2, 91.9, 1, "47% C 2p, 38% Co 3d"], [7.7, 76.4, 1, "65% C 2p"], [7.9, 188.3, 2, "84% Co 3d"], [8.3, 114.5, 1, "47% O 2p, 27% Co 3d"], [8.5, 43.0, 1, "61% C 2p, 34% O 2p"], [8.8, 45.1, 1, "74% C 2p"], [9.5, 147.5, 1, "52% Co 3d, 33% O 2p"], [9.5, 189.8, 1, "81% Co 3d"], [9.8, 39.5, 1, "88% C 2p"], [9.8, 173.8, 1, "72% Co 3d"], [9.9, 71.1, 1, "54% O 2p, 30% C 2p"], [10.7, 108.3, 1, "38% C 2p, 34% Co 3d"], [10.8, 73.2, 1, "58% O 2p"], [11.1, 129.2, 2, "48% Co 3d, 24% C 2p"], [12.2, 49.2, 2, "53% C 2p"], [12.3, 40.8, 1, "57% C 2p, 21% O 2p"], [12.3, 62.6, 1, "46% O 2p, 28% C 2p"], [12.9, 37.5, 3, "55% C 2p, 23% H 1s"], [13.0, 43.9, 1, "67% C 2p, 20% H 1s"], [13.0, 62.5, 1, "41% C 2p, 28% H 1s"], [13.1, 35.1, 1, "54% C 2p, 36% H 1s"], [13.5, 36.1, 1, "56% C 2p, 31% H 1s"], [13.5, 54.9, 1, "50% C 2p, 26% H 1s"], [14.0, 36.4, 4, "55% C 2p, 27% H 1s"], [14.4, 31.7, 1, "67% C 2p, 29% H 1s"], [14.4, 47.5, 3, "53% C 2p, 25% O 2p"], [14.9, 32.1, 4, "58% C 2p"], [15.1, 36.8, 1, "71% C 2p, 21% H 1s"], [15.2, 33.0, 1, "73% C 2p, 21% H 1s"], [15.9, 36.4, 2, "56% C 2p"], [16.1, 50.6, 1, "41% O 2p, 39% C 2p"], [16.2, 56.1, 1, "39% O 2p, 38% C 2p"], [16.9, 30.1, 2, "65% C 2p, 23% H 1s"], [17.4, 54.0, 2, "42% O 2p"], [17.8, 35.6, 2, "37% C 2p, 33% H 1s"], [19.1, 47.5, 2, "40% C 2p, 27% C 2s"], [20.6, 37.5, 2, "38% C 2s, 34% C 2p"], [22.4, 38.6, 2, "44% C 2s, 30% C 2p"], [23.2, 42.0, 2, "57% C 2s, 22% C 2p"], [23.7, 41.0, 2, "48% C 2s, 22% C 2p"], [24.4, 45.3, 2, "54% C 2s, 22% C 2p"], [25.8, 40.1, 2, "68% C 2s"], [31.1, 70.7, 4, "57% O 2s"], [66.6, 113.6, 3, "99% Co 3p", "DFT's"], [70.1, 115.1, 3, "100% Co 3p", "DFT's"], [104.7, 59.9, 1, "98% Co 3s", "DFT's"], [108.0, 60.4, 1, "98% Co 3s", "DFT's"], [280.1, 435.5, 18, "99% C 1s", "DFT's"], [522.6, 793.8, 4, "100% O 1s", "DFT's"]], "BEB_cross_section_Å²": {"8 eV": 0.0769, "10 eV": 0.783, "12 eV": 1.97, "15 eV": 4.64, "20 eV": 10.8, "30 eV": 20.0, "50 eV": 28.1, "70 eV": 30.3, "100 eV": 30.2, "200 eV": 25.0, "500 eV": 15.3, "1000 eV": 9.48}, "its_peak": {"eV": 82, "Å²": 30.5}, "BEB_rate_coefficient_for_Maxwellian_electrons_m³_per_s": {"kT = 2 eV": 1.1e-15, "kT = 3 eV": 7.3e-15, "kT = 5 eV": 4.2e-14, "kT = 10 eV": 2.1e-13}, "agreement": "Its first level, at 7.19 eV, is 1% above ωB97M-V's vertical ionisation energy. Its peak is 19% above that on Hartree–Fock's levels, and its rate at kT = 3 eV is 19% above theirs."}, "in_ωB97M-V": {"dipole_moment_D": 1.15, "mean_polarisability_Å³": 22.1}, "atoms_in_ωB97X-D3(BJ)_Å": "Co 0.000 0.000 0.000; C -1.576 3.737 -1.048; C -1.509 2.330 -0.500; O -0.366 1.771 -0.608; C -2.660 1.759 0.066; C -2.763 0.460 0.621; C -4.095 0.018 1.188; O -1.832 -0.394 0.695; H -1.296 3.720 -2.112; H -0.833 4.359 -0.525; H -2.572 4.187 -0.939; H -3.560 2.374 0.080; H -3.959 -0.247 2.248; H -4.873 0.787 1.101; H -4.420 -0.894 0.664; C 1.742 -0.267 1.250; C 1.028 -1.447 1.088; C 0.650 -1.967 -0.208; C 0.969 -1.330 -1.400; H 2.461 0.084 0.502; H 1.852 0.161 2.249; H 0.526 -1.887 1.955; H -0.106 -2.758 -0.214; H 1.874 -0.724 -1.510; H 0.515 -1.677 -2.332", "notes_on_the_results": {"doubts": ["In ωB97M-V, Co(acac)(C4H6) is a mixture of spins (⟨S²⟩ is 2.17, against 2.00 for a pure triplet), and no energy is corrected for that."]}, "run_times": ["ωB97X-D3(BJ) relaxations of a neutral species, with its vibrations, and its single points in four functionals and with spin–orbit coupling, and its ions at that structure, its Hartree–Fock orbitals and its dipole in small fields, in PySCF (25 atoms): 2,752 s on 16 vCPUs (AMD EPYC).", "ωB97X-D3(BJ) single points of a neutral and its cation, with the neutral's Hartree–Fock orbitals and G0W0 levels, in PySCF (25 atoms): 1,442 s on 16 vCPUs (AMD EPYC)."]}